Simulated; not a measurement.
{"formula": "SrAuSi", "space_group": "P2_13", "property": "Mössbauer parameters", "of": {"nucleus": "197Au"}, "method": {"name": "r²SCAN", "program": "dft", "known_error": "Those of linear gold(I) were 11 to 38% too small, and those of square-planar gold(III) up to 1.9 mm/s off, most of all where the measured one is near zero."}, "notes": ["Spin–orbit coupling is left out, which can move the gradients at and beside Au. In our tests it moved some heavy elements' by next to nothing, and Bi's in Bi₂Se₃ by over half.", "The line was fitted to shifts from −1.47 to +2.45 mm/s, so one outside that range may be further off."], "caution": "The crystal's structure or ground state is in some doubt; see the notes after the results.", "values": {"sites": {"Au": {"isomer_shift_mm_per_s": null, "quadrupole_splitting_mm_per_s": 3.79, "Vzz_1e21_V_per_m2": 35.8, "asymmetry": 0, "Vzz_axis": "along ⟨111⟩"}}}, "structure": {"cell": {"a": 6.638}, "sites": [["Sr", "4a", 0.1086, 0.1086, 0.1086], ["Au", "4a", 0.4088, 0.4088, 0.4088], ["Si", "4a", 0.8206, 0.8206, 0.8206]], "relaxed_in": "r²SCAN", "starting_structure": "a calculated one from the Alexandria database"}, "ground_state": {"method": "r²SCAN", "program": "dft", "energy_above_hull_meV_per_atom": 43, "magnetic_order": "none"}, "notes_on_the_results": {"notes": ["The parameters are for atoms at rest. Velocities are for the γ ray of 77.3 keV. The splitting has the sign of eQVzz, for the ground level's tabulated quadrupole moment Q of +547 mb (Stone, IAEA, INDC(NDS)-0833, 2021).", "At Au the isomer shift comes out as +4.96 mm/s.", "By Löwdin's projections in the DFT code, Au's d orbitals hold 9.54 electrons, and dxy + dx²−y² − (dxz + dyz)/2 − dz² is −0.12, with z along the axis of Vzz. These counts move charge from anions to cations, so they compare only between sites with like neighbours, and to about 0.03 electron. A positive imbalance makes Vzz more positive, but uneven p orbitals, which aren't counted, often outweigh it.", "The isomer shift is against a source in Pt, from the density at the nucleus by a straight line that is fitted to the measured shifts of 12 sites. It misses those by nearly a fifth of their range, so the shift isn't given as a value.", "The remaining notes are on the crystal's structure and ground state.", "Another structure of this formula, one built by analogy with a form of BaAuSi, in space group P-6m2, lies 23 meV per atom below the crystal."]}, "run_times": {"this_property": ["r²SCAN single point with electric field gradients (12 atoms, 686 k-points): 51 s on 4 vCPUs (Intel Xeon).", "r²SCAN single point with electric field gradients on a coarser k-mesh as a check (12 atoms, 432 k-points): 26 s on 4 vCPUs (Intel Xeon).", "r²SCAN single point (12 atoms, 432 k-points): 66 s on 4 vCPUs (Intel Xeon).", "Together these used 9.5 vCPU-minutes."]}}